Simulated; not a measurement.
{"formula": "CaMoO4", "space_group": "I4_1/a", "property": "relaxed structure and ground state", "method": {"name": "rev-vdW-DF2", "program": "VASP 6.6.1", "in_general": "The crystal is relaxed with density functional theory in VASP, a plane-wave PAW code, using rev-vdW-DF2, a nonlocal van der Waals functional, with spin. DFT starts from a learned potential's guess (PET-MAD or PET-OMat) where that lies near the starting structure, and from the starting structure too where the guess goes far. A few collinear magnetic orders are tried wherever a moment survives, and the relaxation keeps the starting symmetry unless such an order lowers it. All this is at 0 K, for perfectly ordered crystals, without zero-point energy, spin–orbit coupling or a Hubbard U. VASP gives the energies, forces and stresses, and our own optimiser moves the atoms and the cell, with the stress corrected for the finite cutoff."}, "values": {"volume_Å3_per_atom": 12.99, "density_g_per_cm3": 4.26, "formation_energy_eV_per_atom": -2.708, "band_gap_eV": 3.32, "least_direct_gap_eV": 3.32, "magnetic_order": "none"}, "structure": {"origin_choice": 2, "cell": {"a": 5.23, "c": 11.395}, "sites": [["Ca", "4a", 0, 0.25, 0.125], ["Mo", "4b", 0, 0.25, 0.625], ["O", "16f", 0.1512, 0.0061, 0.7101]], "relaxed_in": "rev-vdW-DF2", "starting_structure": "a measured one from the Crystallography Open Database", "before_relaxation": {"space_group": "I4_1/a", "origin_choice": 2, "cell": {"a": 5.224, "c": 11.428}, "sites": [["Ca", "4a", 0, 0.25, 0.125], ["Mo", "4b", 0, 0.25, 0.625], ["O", "16f", 0.1481, 0.0066, 0.7094]]}}, "measured": ["Measured at 298 K: a = 5.224 Å and c = 11.428 Å (Murai et al., Journal of Mineralogical and Petrological Sciences, 2023; COD 1570754). The relaxed volume is 0.1% smaller. In the measured cell, the relaxed fractional coordinates put every atom within 0.02 Å of its measured place."], "notes_on_the_results": {"notes": ["Relaxed CaMoO₄: space group I4_1/a, 12 atoms in the primitive cell, 12.99 Å³ per atom, 4.26 g/cm³", "Neighbours: Ca has 8 O (4 at 2.44 and 4 at 2.46 Å) [CaO₈ triangular dodecahedron]. Mo has 4 O at 1.79 Å [MoO₄ tetrahedron, angles 107 to 114°]. O has 1 Mo at 1.79 Å and 2 Ca at 2.44 and 2.46 Å. The shortest Ca–Mo distance is 3.70 Å, Ca–Ca 3.87 Å and Mo–Mo 3.87 Å.", "Formation energy: −2.708 eV per atom, from fcc Ca (space group Fm-3m), bcc Mo (space group Im-3m) and O₂ molecules.", "Magnetism: no moments survive from a start with parallel spins.", "Band gap (rev-vdW-DF2): 3.32 eV, direct, at Γ."]}, "run_times": {"this_calculation": ["VASP, rev-vdW-DF2 single point, 2 runs (12 atoms): 41 s (32 k-points, spin-polarised, light settings) and 67 s (128 k-points) on 16 vCPUs (AMD EPYC).", "The learned potential PET-OMat, finite-difference Hessian to precondition DFT's relaxation (12 atoms): 11 s on 4 vCPUs (AMD EPYC).", "VASP, rev-vdW-DF2 relaxation (12 atoms, 32 k-points, 3 steps): 1.8 min on 16 vCPUs (AMD EPYC).", "VASP, rev-vdW-DF2 single point with band energies (12 atoms, 75 k-points, bands at 83 k-points): 95 s on 16 vCPUs (AMD EPYC).", "Together these used 84 vCPU-minutes."]}}